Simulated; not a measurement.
{"formula": "HgCd4S5", "space_group": "R3m", "property": "surface energy and band edges", "of": {"face": "(0 1 -1 20)", "terminations": ["HgCd4S5, with HgCd4S5 at 2.07 Å beneath it as cut", "HgCd4S5, with HgCd4S5 at 2.07 Å beneath it as cut"]}, "method": {"name": "r²SCAN+rVV10 on a slab, with HSE06 for the band edges that are marked so", "program": "dft", "known_error": "In our tests on ten faces, ionisation energies were on average 0.4 eV off in HSE06 and 0.8 in r²SCAN, and up to 1.1 and 1.7 too low (MgO), and seven faces' affinities 0.3 and 0.4 eV off on average, and up to 0.9 and 1.2; the surface energy is untested."}, "notes": ["The cut breaks 6.6 Cd–S (2.53 to 2.54 Å) and 1.6 Hg–S (2.55 Å) bonds per nm², for the two new faces together.", "The slab's two sides end in the same planes, but their atoms may lie differently, so its energy and stress are their means, and any pair of numbers has one for each.", "The slab is bare and stoichiometric. A learned potential (PET-OMat) chose its cut and starting positions, from which r²SCAN+rVV10 relaxed it, with its middle held. A reconstruction may have been missed.", "The values leave out spin–orbit coupling.", "The remaining notes are on the crystal's structure and ground state.", "Without spin–orbit coupling, a narrow gap in r²SCAN+rVV10 of a compound of Sb, Te, Hg or Tl can be too wide as well as too narrow."], "structure": {"cell": {"a": 4.144, "c": 50.699}, "sites": [["Hg", "3a", 0, 0, 0], ["Cd", "3a", 0, 0, 0.1997], ["Cd", "3a", 0, 0, 0.3999], ["Cd", "3a", 0, 0, 0.5995], ["Cd", "3a", 0, 0, 0.7999], ["S", "3a", 0, 0, 0.0503], ["S", "3a", 0, 0, 0.2497], ["S", "3a", 0, 0, 0.45], ["S", "3a", 0, 0, 0.6494], ["S", "3a", 0, 0, 0.8499]], "relaxed_in": "r²SCAN+rVV10", "starting_structure": "a calculated one from the Alexandria database", "slab": {"atoms": 80, "thickness_A": 16.6, "surface_cell": {"a": 4.14, "b": 29.29, "gamma": 90.0}}}, "values": {"mean_surface_energy_J_per_m2": 0.54, "ionisation_energy_eV": [6.06, 6.06], "electron_affinity_eV": [5.14, 5.14], "ionisation_energy_hse06_eV": [6.4, 6.4], "electron_affinity_hse06_eV": [4.86, 4.86], "mean_tensile_surface_stress_averaged_over_directions_N_per_m": 0.2, "outer_atoms_move_out_from_slab_middle_A": [{"S": 0.17, "Cd": -0.47, "Hg": -0.46}, {"S": 0.16, "Cd": -0.46, "Hg": -0.54}]}, "ground_state": {"method": "r²SCAN+rVV10", "program": "dft", "energy_above_hull_meV_per_atom": 12, "magnetic_order": "none"}, "run_times": {"this_property": ["The learned potential PET-OMat, first guess at the structure, which DFT may not use (10 atoms): 9 s on 4 vCPUs (AMD EPYC).", "The learned potential PET-OMat, screening and relaxations of candidate slabs, 4 runs (at most 128 atoms): from 59 s (1 face) to 5.3 min (14 faces) on 16 vCPUs (AMD EPYC), summing to 11 min.", "r²SCAN+rVV10 relaxation in a fixed cell, 4 runs (cell with vacuum): from 54 s (50 atoms, 8 k-points, 5 steps) to 2.3 min (80 atoms, 6 k-points, 4 steps) on 16 vCPUs (AMD EPYC), summing to 6.0 min.", "r²SCAN+rVV10 single point, 4 runs: from 27 s (10 atoms, 136 k-points) to 3.1 min (50 atoms, 8 k-points, cell with vacuum) on 4 vCPUs, summing to 4.7 min.", "r²SCAN+rVV10 single point, 18 runs: from 17 s (10 atoms, 119 k-points) to 9.6 min (100 atoms, 28 k-points, cell with vacuum) on 16 vCPUs, summing to 37 min.", "r²SCAN+rVV10 single point (80 atoms, 7 k-points, cell with vacuum): 5 s on one H100 GPU.", "r²SCAN+rVV10 single point with band energies (80 atoms, 8 k-points, bands at 17 k-points, cell with vacuum): 9 s on one H100 GPU.", "r²SCAN+rVV10 single point with band energies (10 atoms, 100 k-points, bands at 1 k-point): 15 s on 4 vCPUs (Intel Xeon 6975P-C).", "r²SCAN+rVV10 single point with band energies (80 atoms, 7 k-points, bands at 15 k-points, cell with vacuum): 3.6 min on 16 vCPUs (AMD EPYC).", "HSE06 single point (10 atoms, 100 k-points): 22 s on 16 vCPUs (AMD EPYC).", "HSE06 single point, 2 runs (50 atoms, cell with vacuum): 13 min (3 k-points) and 52 min (4 k-points) on 16 vCPUs (AMD EPYC).", "Together these used 33 vCPU-hours and 14 s of an H100.", "These runs were for 6 cuts of its faces together."]}}